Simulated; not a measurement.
{"formula": "BaYCuTe3", "space_group": "P2_1/m", "property": "band gap", "method": {"name": "HSE06, without phonons or spin–orbit coupling, but for the values that name the coupling", "program": "dft", "known_error": "In our tests on 80 compounds of Cu or Ag, HSE06 missed the measured gap by 0.35 eV on average, and was usually too narrow."}, "notes": ["The change that spin–orbit coupling makes to the gap is from HSE06 made self-consistent with it."], "values": {"band_gap_eV": 1.03, "gap_type": "direct", "valence_top_at": "Γ", "conduction_bottom_at": "Γ", "least_direct_gap_eV": 1.03, "band_gap_with_spin_orbit_eV": 0.87, "least_direct_gap_with_spin_orbit_eV": 0.87}, "structure": {"cell": {"a": 9.337, "b": 4.401, "c": 9.774, "beta": 105.12}, "sites": [["Ba", "2e", 0.1903, 0.25, 0.2473], ["Y", "2e", 0.6745, 0.25, 0.1576], ["Cu", "2e", 0.0759, 0.25, 0.5827], ["Te", "2e", 0.1054, 0.25, 0.8641], ["Te", "2e", 0.5521, 0.25, 0.8295], ["Te", "2e", 0.7847, 0.25, 0.4759]], "relaxed_in": "r²SCAN+rVV10", "starting_structure": "a calculated one from the Alexandria database"}, "ground_state": {"method": "r²SCAN+rVV10", "program": "dft", "energy_above_hull_meV_per_atom": 27, "band_gap_eV": 0.56, "band_gap_with_spin_orbit_eV": 0.48, "magnetic_order": "none"}, "notes_on_the_results": {"notes": ["The remaining notes are on the crystal's structure and ground state.", "The crystal lies 27 meV per atom above another structure of this formula, a measured one (COD 1522271) in space group Cmcm."]}, "run_times": {"this_property": ["HSE06 single point with band energies (12 atoms, 48 k-points, bands at 3 k-points): 26 s on 32 vCPUs (AMD EPYC).", "HSE06 single point (12 atoms, 48 k-points): 22 s on 32 vCPUs (AMD EPYC).", "HSE06 single point (12 atoms, 12 k-points): 14 s on 16 vCPUs (AMD EPYC).", "HSE06+SOC single point (12 atoms, 12 k-points): 65 s on 16 vCPUs (AMD EPYC).", "Together these used 47 vCPU-minutes."]}}